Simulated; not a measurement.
{"formula": "InPSe3S", "space_group": "P1", "property": "piezoelectric response", "method": {"name": "r²SCAN+rVV10, from the Berry phases and stresses of strained cells, the Born charges and the vibrations at Γ, at 0 K, with the response to a field in r²SCAN", "program": "dft", "known_error": "In our tests of r²SCAN on three crystals like wurtzite, d₃₃ was 2 to 20% from the measured one, and a soft crystal's coefficients, or those whose electrons' and atoms' parts largely cancel, can be much further off."}, "notes": ["The coefficients are the independent ones of one domain, in Voigt's notation, with x along a and y in the plane of a and b. e is for a held strain, and d for a free crystal. Both change sign in the inverted crystal.", "The remaining notes are on the crystal's structure and ground state.", "The gap in r²SCAN+rVV10 is typically 20 to 30% too narrow, by our tests."], "caution": "Some of these results are doubtful; see the notes after them.", "values": {"largest_longitudinal_e_C_per_m2": 0.18, "largest_longitudinal_d_pC_per_N": 4.9, "largest_shear_d_pC_per_N": 15.2, "size_of_hydrostatic_d_pC_per_N": 2.3, "largest_longitudinal_g_mV_m_per_N": 58.5, "largest_thickness_coupling_k2_percent": 0.7, "largest_shear_thickness_coupling_k2_percent": 1.3, "largest_clamped_film_e31f_C_per_m2": 0.24, "largest_harvesting_figure_GPa": 0.62, "e_C_per_m2": {"e11": 0.04, "e12": 0.06, "e13": 0.04, "e14": 0.02, "e15": -0.02, "e16": 0.02, "e21": -0.03, "e22": 0.03, "e23": -0.02, "e24": -0.06, "e25": 0.04, "e26": 0.02, "e31": 0.14, "e32": -0.18, "e33": -0.05, "e34": 0.01, "e35": 0.05, "e36": -0.16}, "d_pC_per_N": {"d11": 0.9, "d12": 2.0, "d13": -0.8, "d14": 1.1, "d15": -1.0, "d16": 1.0, "d21": -0.4, "d22": 1.1, "d23": -0.7, "d24": -2.8, "d25": 1.5, "d26": 0.8, "d31": 5.7, "d32": -4.0, "d33": -2.6, "d34": 0.4, "d35": 3.7, "d36": -11.5}}, "structure": {"cell": {"a": 5.828, "b": 5.89, "c": 6.224, "alpha": 118.25, "beta": 117.39, "gamma": 89.58}, "sites": [["In", "1a", 0, 0, 0], ["P", "1a", 0.7572, 0.2538, 0.4947], ["Se", "1a", 0.1302, 0.1786, 0.7487], ["Se", "1a", 0.4392, 0.8795, 0.2517], ["Se", "1a", 0.622, 0.5721, 0.7438], ["S", "1a", 0.8335, 0.3656, 0.2634]], "relaxed_in": "r²SCAN+rVV10", "starting_structure": "a calculated one from the Open Quantum Materials Database"}, "ground_state": {"method": "r²SCAN+rVV10", "program": "dft", "energy_above_hull_meV_per_atom": 23, "magnetic_order": "none"}, "notes_on_the_results": {"notes": ["Elastic constants, with the atoms free and no field: C₁₁ = 42.8, C₁₂ = 8.6, C₁₃ = 23.4, C₂₂ = 37.1, C₂₃ = 22.2, C₃₃ = 35.5, C₄₄ = 21.0, C₅₅ = 21.9 and C₆₆ = 14.1 GPa, among others.", "The longitudinal e is largest in size along (x, y, z) = (−0.32, −0.74, 0.59), at −0.18 C/m². Of that, +0.45 comes from the electrons with the atoms held, and −0.63 from the atoms' shifts, to which the vibration at 517 cm⁻¹ (59% P and 40% S, by kinetic energy) gives −0.31.", "A plate's most nearly longitudinal thickness vibration has a coupling k² of up to 0.7%, with the plate's normal along (x, y, z) = (−0.32, −0.74, 0.60). Along it, the static permittivity with the cell held is 9.4, and the stiffness against stretching is 49 GPa. A shear thickness vibration's k² is up to 1.3%, with the normal along (x, y, z) = (−0.67, 0.25, 0.69). Its motion is along (x, y, z) = (0.58, −0.36, 0.73), with an e of 0.09 C/m² in size and a stiffness at zero field of 7.0 GPa. The static permittivity along that normal is 10.0.", "In a film that its substrate holds in the plane, the transverse coefficient e₃₁,f, which is the charge on its faces for a stretch in the plane, is up to 0.24 C/m² in size, with the film's normal along (x, y, z) = (−0.25, 0.09, 0.96). With that normal, e₃₁,f is +0.24 C/m² for a stretch along (x, y, z) = (0.89, −0.37, 0.27), against −0.21 for one across that. Of the +0.24, −0.40 comes from the electrons with the atoms held, and +0.64 from the atoms' shifts. The harvesting figure e₃₁,f²/ε is up to 0.62 GPa, with the normal along (x, y, z) = (−0.27, 0.10, 0.96), where the film's relative permittivity is 10.8.", "In size, the largest longitudinal d is 4.9 pC/N, along (x, y, z) = (−0.34, −0.72, 0.61). The largest voltage coefficient g of a plate with electrodes on its faces, which is d over the free crystal's permittivity, both along its normal, is 58.5 mV m/N, along (x, y, z) = (−0.35, −0.76, 0.55). The largest shear coefficient of any cut is 15.2 pC/N in size, with the field along (x, y, z) = (−0.11, 0.05, 0.99), and the shear in the plane normal to the field. The hydrostatic coefficient, which is the polarisation that an equal pressure on all sides gives, is 2.3 pC/N in size.", "The electrons' and the atoms' parts largely cancel, so e and the figures that follow from it are rough."]}, "run_times": {"this_property": ["r²SCAN+rVV10 finite-difference Γ-point phonons with their ground state (6 atoms, 5×5×5 k-mesh): 2.7 min on 16 vCPUs (Intel Xeon).", "r²SCAN DFPT permittivity and Born charges with their ground state (6 atoms, 5×5×5 k-mesh, further k-points of its own for the field's response): 21 s on 16 vCPUs (AMD EPYC).", "r²SCAN+rVV10 single point with Berry-phase polarisation, 13 runs (6 atoms, 100 k-points): 23 to 32 s each on 4 vCPUs (Intel Xeon), summing to 6.2 min.", "Together these used 73 vCPU-minutes."]}}